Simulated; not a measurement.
{"formula": "Ca3Ga2As4", "space_group": "Pnnm", "property": "Seebeck coefficient against doping and temperature", "of": {"carriers": "electrons"}, "method": {"name": "Boltzmann equation at a constant relaxation time, on r²SCAN's bands with spin–orbit coupling", "program": "The DFT code and BoltzTraP2 26.3.1", "known_error": "In our tests on 18 doped crystals with gaps under 1 eV in r²SCAN, it missed 76 measured coefficients by 24 μV/K in the median, and nine in ten by under 100. Our checks add no k-points between the lines that a note describes, so a value can occasionally be off by several times what they show, above all where many bands cross near an edge, as in a supercell."}, "notes": ["Each mass is that of one parabolic band with as many electrons and the same conductivity or Seebeck coefficient. Those are of the electrons alone, and count the undoped crystal's own among them.", "The values without an axis are for grains of all orientations side by side.", "While one sign of carrier conducts, the coefficient depends on how the relaxation time changes with energy, and not on its length. The second set of values has scattering in proportion to the density of states, which in doped crystals missed measurements by more, nearly always falling short, and sometimes had the wrong sign.", "The highest power factor is sought among the dopings of 10¹⁷ to 10²¹ per cm³ that give the coefficient the carriers' own sign, and leave the Fermi level within 0.5 eV of the gap.", "Doping only moves the Fermi level in the static crystal's bands, which is crude at 10²¹ per cm³. Phonon drag and polarons are left out, and whether the crystal can be so doped or so heated isn't calculated."], "caution": "Some of these results are doubtful; see the notes after them.", "values": {"net_doping_per_cm3": [1e+18, 1e+19, 1e+20, 1e+21], "seebeck_coefficient_microvolt_per_K": {"300 K": [-280, -174, -118, -16], "600 K": [-500, -327, -179, -33], "900 K": [-282, -385, -218, -52]}, "seebeck_coefficient_with_scattering_by_density_of_states_microvolt_per_K": {"300 K": [-177, -24, -8, -18], "600 K": [-320, -140, -38, -25], "900 K": [-229, -222, -89, -30]}, "seebeck_coefficient_by_axis_microvolt_per_K": {"a": {"300 K": [-240, -105, -79, 7], "600 K": [-402, -242, -126, -7], "900 K": [42, -287, -166, -31]}, "b": {"300 K": [-258, -147, -92, -2], "600 K": [-451, -284, -144, null], "900 K": [-100, -332, -183, null]}, "c": {"300 K": [-310, -208, -128, -19], "600 K": [-536, -355, -191, -36], "900 K": [-409, -409, -229, -54]}}, "conductivity_over_relaxation_time_1e18_per_ohm_m_s": {"300 K": [0.17, 1.3, 8.6, 57], "600 K": [0.1, 0.95, 7.9, 55], "900 K": [0.21, 0.82, 7.3, 52]}, "conductivity_over_relaxation_time_by_axis_1e18_per_ohm_m_s": {"a": {"300 K": [0.15, 0.89, 2.8, 9.0], "600 K": [0.054, 0.44, 2.4, 8.3], "900 K": [0.12, 0.29, 2.0, 8.1]}, "b": {"300 K": [0.098, 0.65, 3.4, 11], "600 K": [0.045, 0.4, 2.8, 11], "900 K": [0.093, 0.29, 2.3, 11]}, "c": {"300 K": [0.26, 2.3, 20, 150], "600 K": [0.21, 2.0, 19, 150], "900 K": [0.43, 1.9, 18, 140]}}, "undoped_seebeck_coefficient_microvolt_per_K": {"300 K": -356, "600 K": -201, "900 K": -158}, "undoped_seebeck_coefficient_with_scattering_by_density_of_states_microvolt_per_K": {"300 K": -685, "600 K": -288, "900 K": -168}, "undoped_seebeck_coefficient_by_axis_microvolt_per_K": {"a": {"300 K": -40, "600 K": 139, "900 K": 175}, "b": {"300 K": -375, "600 K": -17, "900 K": null}, "c": {"300 K": -630, "600 K": -434, "900 K": -330}}, "undoped_conductivity_over_relaxation_time_1e18_per_ohm_m_s": {"300 K": 2.8e-05, "600 K": 0.015, "900 K": 0.19}, "undoped_conductivity_over_relaxation_time_by_axis_1e18_per_ohm_m_s": {"a": {"300 K": 3.2e-05, "600 K": 0.012, "900 K": 0.12}, "b": {"300 K": 1.6e-05, "600 K": 0.0081, "900 K": 0.09}, "c": {"300 K": 3.6e-05, "600 K": 0.025, "900 K": 0.34}}, "undoped_carriers_of_each_sign_per_cm3": {"300 K": 110000000000000.0, "600 K": 9.5e+16, "900 K": 1.5e+18}, "fermi_level_above_the_conduction_band_bottom_eV": {"300 K": [0.0, 0.08, 0.18, 0.46], "600 K": [-0.12, 0.0, 0.14, 0.46], "900 K": [-0.22, -0.1, 0.1, 0.45]}, "conductivity_mass_in_electron_masses": {"300 K": [0.17, 0.22, 0.33, 0.49], "600 K": [0.28, 0.3, 0.35, 0.51], "900 K": [0.35, 0.36, 0.39, 0.54]}, "seebeck_mass_in_electron_masses": {"300 K": [0.19, 0.35, 0.95, 0.54], "600 K": [0.56, 0.63, 0.86, 0.55], "900 K": [0.73, 0.75, 0.81, 0.59]}, "highest_power_factor_over_relaxation_time_1e10_W_per_m_K2_s": {"300 K": 12, "600 K": 27, "900 K": 38}, "doping_at_that_power_factor_per_cm3": {"300 K": 1e+20, "600 K": 2e+20, "900 K": 2e+20}, "seebeck_coefficient_at_that_power_factor_microvolt_per_K": {"300 K": -114, "600 K": -148, "900 K": -164}, "gap_of_these_bands_eV": 0.52}, "structure": {"cell": {"a": 6.591, "b": 15.734, "c": 4.156}, "sites": [["Ca", "2a", 0, 0, 0], ["Ca", "4g", 0.2853, 0.1966, 0], ["Ga", "4g", 0.1329, 0.4142, 0], ["As", "4g", 0.2432, 0.8343, 0], ["As", "4g", 0.2379, 0.5665, 0]], "relaxed_in": "r²SCAN", "starting_structure": "a calculated one from the Alexandria database"}, "ground_state": {"method": "r²SCAN", "program": "dft", "energy_above_hull_meV_per_atom": 0, "magnetic_order": "none"}, "notes_on_the_results": {"notes": ["The undoped crystal's own electrons and holes change the coefficient by 10 μV/K or more up to 10¹⁹ per cm³ at 900 K, and the second set's often at heavier doping and lower temperature too. Those values hang on the gap, and on giving electrons and holes the same relaxation time. r²SCAN usually makes a gap too narrow. HSE06 gives these bands a gap of 0.77 eV.", "The bands have a gap of 0.52 eV, against a gap of 0.59 eV without spin–orbit coupling.", "The sums count the calculated bands' states within 1.2 eV of the band edges, with BoltzTraP2's limit on the Fermi function's argument (fd._FD_XMAX) set to 60. For the second set, our script finds the mean squared velocity at each energy in bins of 0.005 meV, on up to eight randomly shifted k-meshes.", "BoltzTraP2 interpolated the bands from 373 k-points that symmetry leaves distinct, and misses further points near the edges by about 1 meV. The crystal's lattice planes lie up to 15.7 Å apart, so each k-point near a band edge was put on a line of 16 across the zone, at right angles to those planes. As a check, the sums were repeated with lines of half as many, and with a Fourier series that is smoother from one line to the next, each time with other random shifts. That changes the given tables of Seebeck coefficients and conductivities by 5% or less, with a coefficient's size taken as at least 86 μV/K and at most 500. Any that it changes by over 5%, or doesn't give, is null, as is an axis's coefficient wherever its conductivity is. So is any mass or power factor that rests on one, or itself changes by over 10%, or whose best doping isn't settled.", "The undoped values hang on the gap, and the coefficient above all on the assumption that electrons and holes have the same relaxation time. At 300 and 600 K they hold only for a perfect crystal, since a real one's defects can outnumber so few carriers.", "The remaining notes are on the crystal's structure and ground state.", "Learned potentials relaxed some other structures of this formula and put them higher, and DFT didn't calculate them, so one may still be lower.", "At its size, the gap in r²SCAN is typically 20 to 40% too narrow, by our tests, and can be under half the real one."]}, "run_times": {"this_property": ["r²SCAN+SOC single point with band energies, 4 runs (18 atoms, 48 k-points): from 48 s (bands at 9 k-points) to 2.4 min (bands at 58 k-points) on 16 vCPUs (Intel Xeon), summing to 6.5 min.", "r²SCAN+SOC single point with band energies, 2 runs (18 atoms, 48 k-points): 2.5 min (bands at 118 k-points) and 4.3 min (bands at 119 k-points) on 16 vCPUs (Intel Xeon).", "BoltzTraP2, band interpolation and Boltzmann transport, 3 runs (18 atoms, 13 bands): from 11 s (373 irreducible k-points) to 20 s (213 irreducible k-points) on 4 vCPUs (AMD EPYC), summing to 46 s.", "Together these used 3.6 vCPU-hours."]}}